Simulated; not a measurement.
{"formula": "Ca2CrRuO6", "space_group": "C2/m", "property": "infrared spectrum", "method": {"name": "r²SCAN+U (U = 1 eV on Cr), from the harmonic vibrations at Γ and the Born charges, with those charges from Berry phases, and with the electronic permittivity in HSE06", "program": "dft", "known_error": "In our tests of r²SCAN on 200 measured infrared and Raman lines of 41 crystals, half of the frequencies were within 1.6% and nine in ten within 7%, soft ones worst, but no intensity was compared with a measurement; none of those tests was on a magnet."}, "notes": ["In our tests HSE06's electronic permittivity was 5% below the measured one in MnO, and 7 to 25% below PBEsol+U's in four oxides.", "By symmetry, the optical modes are 7Ag + 5Bg, seen in Raman spectra alone; and 6Au + 9Bu, seen in infrared spectra alone.", "Only a few kinds of bond are examined in naming a mode's motion, so it may also stretch others.", "The lines are at their harmonic, transverse frequencies. Stability away from Γ wasn't calculated. Intensities are areas, averaged over directions and for a mole of the formula as it's written. A relative one has the largest as 100, and is null where symmetry forbids the line. Brackets give the direction of the field that is absorbed. Only the main shares of the kinetic energy are given.", "The remaining notes are on the crystal's structure and ground state.", "r²SCAN+U can choose the wrong magnetic order, or give one to a crystal that really has none."], "caution": "Some of these results are doubtful; see the notes after them.", "values": {"infrared_active_lines": 15, "strongest_line_cm-1": 567, "its_intensity_km_per_mol": 2873, "total_intensity_km_per_mol": 15011, "highest_polar_longitudinal_frequency_cm-1": 794, "lines": [{"frequency_cm-1": 94, "symmetry": "Bg", "relative_intensity": null, "raman_active": true, "kinetic_energy": "O 100%"}, {"frequency_cm-1": 112, "symmetry": "Bg", "relative_intensity": null, "raman_active": true, "kinetic_energy": "O 67%, Ca 33%"}, {"frequency_cm-1": 138, "symmetry": "Au (∥ b)", "relative_intensity": 20, "raman_active": false, "kinetic_energy": "Ca 59%, O 35%"}, {"frequency_cm-1": 198, "symmetry": "Bu (⊥ b)", "relative_intensity": 13, "raman_active": false, "kinetic_energy": "Ca 75%"}, {"frequency_cm-1": 208, "symmetry": "Bg", "relative_intensity": null, "raman_active": true, "kinetic_energy": "Ca 66%, O 34%"}, {"frequency_cm-1": 209, "symmetry": "Ag", "relative_intensity": null, "raman_active": true, "kinetic_energy": "Ca 100%"}, {"frequency_cm-1": 230, "symmetry": "Ag", "relative_intensity": null, "raman_active": true, "kinetic_energy": "Ca 85%"}, {"frequency_cm-1": 239, "symmetry": "Bu (⊥ b)", "relative_intensity": 2, "raman_active": false, "kinetic_energy": "Ca 70%, Ru 18%"}, {"frequency_cm-1": 276, "symmetry": "Au (∥ b)", "relative_intensity": 2, "raman_active": false, "kinetic_energy": "O 68%, Ca 17%"}, {"frequency_cm-1": 298, "symmetry": "Au (∥ b)", "relative_intensity": 5, "raman_active": false, "kinetic_energy": "O 100%"}, {"frequency_cm-1": 307, "symmetry": "Ag", "relative_intensity": null, "raman_active": true, "kinetic_energy": "O 86%"}, {"frequency_cm-1": 311, "symmetry": "Bu (⊥ b)", "relative_intensity": 67, "raman_active": false, "kinetic_energy": "Cr 48%, O 44%"}, {"frequency_cm-1": 337, "symmetry": "Bu (⊥ b)", "relative_intensity": 27, "raman_active": false, "kinetic_energy": "Cr 63%, O 18%, Ru 18%"}, {"frequency_cm-1": 339, "symmetry": "Au (∥ b)", "relative_intensity": 14, "raman_active": false, "kinetic_energy": "Cr 72%, O 20%"}, {"frequency_cm-1": 347, "symmetry": "Au (∥ b)", "relative_intensity": 30, "raman_active": false, "kinetic_energy": "O 56%, Ru 41%"}, {"frequency_cm-1": 354, "symmetry": "Bu (⊥ b)", "relative_intensity": 19, "raman_active": false, "kinetic_energy": "Ru 39%, Cr 35%, O 25%"}, {"frequency_cm-1": 367, "symmetry": "Bu (⊥ b)", "relative_intensity": 27, "raman_active": false, "kinetic_energy": "O 64%, Ru 29%"}, {"frequency_cm-1": 396, "symmetry": "Bu (⊥ b)", "relative_intensity": 45, "raman_active": false, "kinetic_energy": "O 86%"}, {"frequency_cm-1": 400, "symmetry": "Bg", "relative_intensity": null, "raman_active": true, "kinetic_energy": "O 99%"}, {"frequency_cm-1": 429, "symmetry": "Ag", "relative_intensity": null, "raman_active": true, "kinetic_energy": "O 100%"}, {"frequency_cm-1": 447, "symmetry": "Ag", "relative_intensity": null, "raman_active": true, "kinetic_energy": "O 100%"}, {"frequency_cm-1": 561, "symmetry": "Bu (⊥ b)", "relative_intensity": 80, "raman_active": false, "kinetic_energy": "O 95%", "motion": "stretches Ru–O and Cr–O"}, {"frequency_cm-1": 567, "symmetry": "Au (∥ b)", "relative_intensity": 100, "raman_active": false, "kinetic_energy": "O 93%", "motion": "stretches Ru–O and Cr–O"}, {"frequency_cm-1": 610, "symmetry": "Bu (⊥ b)", "relative_intensity": 70, "raman_active": false, "kinetic_energy": "O 95%", "motion": "stretches Ru–O and Cr–O"}, {"frequency_cm-1": 634, "symmetry": "Ag", "relative_intensity": null, "raman_active": true, "kinetic_energy": "O 100%", "motion": "stretches Ru–O and Cr–O"}, {"frequency_cm-1": 650, "symmetry": "Bg", "relative_intensity": null, "raman_active": true, "kinetic_energy": "O 100%", "motion": "stretches Ru–O and Cr–O"}, {"frequency_cm-1": 767, "symmetry": "Ag", "relative_intensity": null, "raman_active": true, "kinetic_energy": "O 100%", "motion": "stretches Ru–O and Cr–O"}]}, "structure": {"cell": {"a": 9.318, "b": 5.39, "c": 5.431, "beta": 125.6}, "sites": [["Ca", "4i", 0.2502, 0, 0.7369], ["Cr", "2a", 0, 0, 0], ["Ru", "2d", 0, 0.5, 0.5], ["O", "4i", 0.2512, 0, 0.1624], ["O", "8j", 0.0488, 0.2502, 0.2996]], "relaxed_in": "r²SCAN+U (U = 1 eV on Cr)", "starting_structure": "a calculated one from the Alexandria database"}, "ground_state": {"method": "r²SCAN+U", "program": "dft", "energy_above_hull_meV_per_atom": 17, "magnetic_order": "ferrimagnetic"}, "notes_on_the_results": {"notes": ["The second strongest line, at 561 cm⁻¹, is 80% as strong as the strongest, so a small error could make them change places.", "The Born charges, as means over directions and each element's atoms, are 2.49 for Ca, 4.15 for Cr, 7.64 for Ru and −2.79 for O. A line's dipole needn't follow from the mean Born charges, since their principal values run from −5.05 to −1.52 for O.", "The remaining notes are on the crystal's structure and ground state.", "The crystal lies 17 meV per atom above another structure of this formula, one built by analogy with a form of Ca₂FeRuO₆, in space group P2_1/c.", "The crystal has moments on Ru, which has no U, and in our tests on such compounds the gap in r²SCAN+U was typically a third of HSE06's.", "The ground state leaves out spin–orbit coupling, which is strong on Ru, and can change or remove the moments, and with them the order and any gap."]}, "run_times": {"this_property": ["r²SCAN+U finite-difference Γ-point phonons with their ground state (10 atoms, 192 k-points, spin-polarised): 68 s on 16 vCPUs (AMD EPYC).", "r²SCAN+U single point with Berry-phase polarisation, 19 runs (10 atoms, 7×7×7 k-mesh, spin-polarised): 7 to 32 s each on 16 vCPUs, summing to 4.9 min.", "HSE06 single point (10 atoms, 4×4×4 k-mesh, spin-polarised): 17 s on 16 vCPUs (Intel Xeon).", "HSE06 DFPT permittivity and Born charges with their ground state (10 atoms, 4×4×4 k-mesh, further k-points of its own for the field's response, spin-polarised): 13 min on 16 vCPUs (Intel Xeon).", "Together these used 5.2 vCPU-hours."]}}